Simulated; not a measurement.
{"formula": "YB3O6", "space_group": "Ibam", "property": "doping limits", "method": {"name": "r²SCAN supercells of the charged native defects, at one k-point, corrected for their size, and set against HSE06's band edges", "program": "VASP 6.6.1, with our DFT code for the band edges and the permittivity, and pydefect 0.10.1 for the correction", "known_error": "Where two crystals' limits differed by 0.75 eV or more, the one with the lower value had reached the higher measured carrier density in 26 of 26 p-type pairs, mostly against three oxides, and 36 of 47 n-type ones, and in wide gaps the limits can be too hopeful by 0.7 eV or more."}, "notes": ["The limits are from vacancies of Y, B and O; interstitial Y, B and O; the antisites O on Y, O on B, Y on O and B on O. Net charges are in brackets, with any spin. With its electrons paired, each is taken at its usual charges, or, if it has none, at growing charges of both signs, up to one that is too great for it, and beyond 4 only as far as its ions' full charges lead. Unpaired electrons are tried where one of those states has a level for them. A listed state needn't be the defect's stable one anywhere in the gap, and at a high charge may include carriers that the host traps beside it. The supercell has 80 atoms, and its images lie 9.8 Å apart. There, at one mean-value k-point, away from Γ, VASP relaxed 118 defect structures with PBEsol, and then, with r²SCAN, each defect's best at each charge that it held. A relaxation stops, often at its first step in the second functional, once it is predicted to gain under 4 meV more in the first or 8 meV in the second, and that gain is counted. One that runs out of steps may have up to 50 meV left. The size correction (after Kumagai and Oba) uses a static permittivity of 7.4 to 8.9 by axis.", "A limit is the Fermi level at which the first of these native defects costs nothing, and says nothing of whether a dopant dissolves or is shallow.", "The remaining notes are on the crystal's structure and ground state.", "The gap in r²SCAN is typically 20 to 30% too narrow, by our tests."], "caution": "Some of these results are doubtful; see the notes after them.", "values": {"host_band_gap_eV": 6.93, "p_type_limit_above_valence_band_eV": 1.0, "n_type_limit_below_conduction_band_eV": 2.02, "growth_for_these_limits": "the best for each doping", "are_only_lower_bounds": true}, "structure": {"cell": {"a": 6.062, "b": 8.327, "c": 7.759}, "sites": [["Y", "4a", 0, 0, 0.25], ["B", "4b", 0.5, 0, 0.25], ["B", "8j", 0.1199, 0.3142, 0], ["O", "8j", 0.0664, 0.1588, 0], ["O", "16k", 0.1529, 0.3997, 0.1519]], "relaxed_in": "r²SCAN", "starting_structure": "a calculated one from the Materials Project"}, "ground_state": {"method": "r²SCAN", "program": "our DFT code", "energy_above_hull_meV_per_atom": 0, "magnetic_order": "none"}, "notes_on_the_results": {"notes": ["Aligned by the mean electrostatic potential, HSE06's valence-band top lies 0.90 eV below r²SCAN's, and its conduction-band bottom 0.40 eV above r²SCAN's, whose gap is 5.63 eV with the supercell's settings. The chemical potentials are bounded by the crystal's competing phases, calculated in our DFT code with r²SCAN at 0 K, and by O₂ at 1000 K and 1 bar, with free energies from CODATA and the NIST-JANAF tables. Any lower form of its own formula is ignored.", "p-type limit: 1.00 eV, counted from the valence-band top into the gap. With the Fermi level there, the O vacancy (2+) costs nothing. This is in the growth that favours p-type doping most, with chemical potentials, counted from the elements at 0 K, of −8.84 eV for Y, −4.74 eV for B and −1.10 eV for O, in equilibrium with O₂ gas at 1000 K and 1 bar, solid YBO₃ from the Materials Project and solid YB₅O₉ from the Materials Project.", "In that growth, with the Fermi level at the valence-band top, the formation energies, in the order in which the donors would pin it, are −2.01 eV for the O vacancy (2+), −0.81 eV for interstitial B (3+), −0.89 eV for B on O (5+), −0.08 eV for Y on O (5+), 0.33 eV for interstitial Y (3+), 1.96 eV for B on O (4+, spin 1/2), 2.99 eV for Y on O (4+, spin 1/2), 2.88 eV for B on O (3+), 4.36 eV for Y on O (3+), 2.98 eV for interstitial B (2+, spin 1/2), 4.48 eV for interstitial Y (2+, spin 1/2), 2.31 eV for the O vacancy (+, spin 1/2), 6.26 eV for B on O (2+, spin 1/2), 8.30 eV for Y on O (2+, spin 1/2), 4.72 eV for O on B (+), 7.99 eV for O on Y (+, spin 1), 8.47 eV for B on O (+) and 12.96 eV for Y on O (+). For a lower form of interstitial Y (3+) there is only a rough estimate from PBEsol, by which it would pin the Fermi level later. Around the O vacancy (2+), its 2 nearest B (at first 1.39 to 1.46 Å away) move about 0.4 Å outwards.", "n-type limit: 2.02 eV, counted from the conduction-band bottom into the gap. With the Fermi level there, interstitial O (2−) costs nothing. This is in the growth that favours n-type doping most, with chemical potentials, counted from the elements at 0 K, of −4.29 eV for Y, −0.19 eV for B and −4.14 eV for O, in equilibrium with solid YBO₃ from the Materials Project, solid YB₅O₉ from the Materials Project and solid B₆O from the Materials Project.", "In that growth, with the Fermi level at the conduction-band bottom, the formation energies, in the order in which the acceptors would pin it, are −4.04 eV for interstitial O (2−), −4.19 eV for the B vacancy (3−), −6.07 eV for O on B (5−), −3.62 eV for the Y vacancy (3−), −5.87 eV for O on Y (5−), −3.36 eV for interstitial O (3−, spin 1/2), −2.85 eV for O on B (4−, spin 1/2), −2.01 eV for O on Y (4−, spin 1/2), 0.30 eV for the B vacancy (2−, spin 1/2), 0.55 eV for B on O (3−), 1.14 eV for B on O (2−, spin 1/2), 1.75 eV for O on B (3−), 1.21 eV for the Y vacancy (2−, spin 1/2), 0.70 eV for interstitial O (−, spin 1/2), 2.46 eV for O on Y (3−), 8.14 eV for Y on O (4−, spin 1/2), 5.31 eV for O on B (2−, spin 1/2), 7.99 eV for Y on O (3−), 2.85 eV for B on O (−), 6.17 eV for O on Y (2−, spin 1/2), 7.56 eV for Y on O (2−, spin 1/2), 8.88 eV for O on B (−), 10.01 eV for Y on O (−) and 10.36 eV for O on Y (−). Where a defect costs more at a greater charge, by these energies it never takes that charge with the Fermi level in the gap. Interstitial O (2−) has 2 B at 1.42 to 1.45 Å, and one O atom has moved 0.8 Å away from it.", "HSE06 often falls short in a gap this wide. DD-RSH-CAM, a hybrid whose exact exchange follows the crystal's screening in r²SCAN, puts the band edges 9.1 eV apart, by our DFT code and without spin–orbit coupling. In oxides that is often 0.5 eV or more too wide. With its edges in place of HSE06's, the same defects would give a p-type limit of 2.54 eV and an n-type limit of 2.69 eV. That can't be trusted across so large a difference, but the limits from HSE06 are probably too hopeful.", "O on Y (3+), O on Y (2+), O on B (3+) and O on B (2+) are left out, since each doesn't hold that charge here, and takes electrons from the valence band or from distant atoms. Whether a defect holds a charge was tested only in PBEsol or r²SCAN, so a state that is left out might be held with the Fermi level between r²SCAN's band edge and HSE06's. One of the runs for O on Y (5−) gave no usable energy, so a cheaper form may have been missed.", "Another form of this crystal is 1 meV per atom lower, so this one may be unstable to a distortion that this supercell can't hold.", "The remaining notes are on the crystal's structure and ground state.", "The crystal's relaxation began in space group C2/c with 20 atoms in the primitive cell, and ended within 0.03 Å of the higher symmetry of space group Ibam."]}, "run_times": {"this_property": ["Our DFT code, r²SCAN single point (20 atoms, 45 k-points): 13 s on 4 vCPUs (Intel Xeon).", "Our DFT code, r²SCAN single point (20 atoms, 6×6×6 k-mesh): 7 s on 16 vCPUs (AMD EPYC).", "Our DFT code, HSE06 single point with band energies (20 atoms, 3×3×3 k-mesh, bands at 1 k-point): 21 s on 16 vCPUs (AMD EPYC).", "Our DFT code, r²SCAN single point with band energies (20 atoms, 100 k-points, bands at 4 k-points): 10 s on 4 vCPUs (Intel Xeon).", "Our DFT code, r²SCAN DFPT Γ-point phonons, permittivity and Born charges with their ground state (20 atoms, 45 k-points, further k-points of its own for the field's response): 19 s on 16 vCPUs (AMD EPYC).", "pydefect, finite-size charge corrections, 160 runs: 1 to 4 s each on 4 vCPUs (AMD EPYC), summing to 6.9 min.", "Our DFT code, r²SCAN DFPT permittivity and Born charges with their ground state (20 atoms, 45 k-points, further k-points of its own for the field's response): 10 s on 16 vCPUs (AMD EPYC).", "Our DFT code, RPA@r²SCAN dielectric matrix at one q-point with its ground state (20 atoms, 3 k-points, 817 empty bands, 150 eV screening cutoff): 18 s on 16 vCPUs (Intel Xeon).", "Our DFT code, DD-RSH-CAM single point (20 atoms, 3×3×3 k-mesh): 24 s on 16 vCPUs (Intel Xeon).", "Our DFT code, DD-RSH-CAM's screened stand-in single point with band energies (20 atoms, 3×3×3 k-mesh, bands at 1 k-point): 52 s on 16 vCPUs (Intel Xeon).", "Its runs, timed or not, include those on the perfect crystal, and any on an element, but not those behind its hull of competing phases."]}}